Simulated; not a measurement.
{"formula": "CaCu2Al2", "space_group": "I4/mmm", "property": "core-level binding energy in X-ray photoemission", "of": {"line": "Ca 2p3/2"}, "method": {"name": "HSE06 without the valence electrons' spin–orbit coupling, with a core electron lifted to the Fermi level on one atom in a supercell of 40 atoms, and the valence electrons relaxed (ΔSCF)", "program": "dft", "known_error": "In our tests without moments, this calculation in HSE06 missed 25 measured lines of B to Ti by 0.45 eV on average, mostly on the low side."}, "notes": ["The energies are the calculation's own, with no measured line to set their scale. In the supercell, the DFT code's search for a lower state of the electrons was off. Satellites, vibrations and surfaces are left out."], "structure": {"cell": {"a": 4.196, "c": 20.242}, "sites": [["Ca", "4e", 0, 0, 0.1284], ["Cu", "4d", 0, 0.5, 0.25], ["Cu", "4e", 0, 0, 0.4333], ["Al", "4c", 0, 0.5, 0], ["Al", "4e", 0, 0, 0.3114]], "relaxed_in": "r²SCAN", "starting_structure": "a calculated one from the Alexandria database"}, "values": {"binding_energy_from_the_fermi_level_eV": 344.55, "counted_from": "the Fermi level"}, "ground_state": {"method": "r²SCAN", "program": "dft", "energy_above_hull_meV_per_atom": 65, "magnetic_order": "none"}, "notes_on_the_results": {"notes": ["The same calculation in plain r²SCAN gives 347.06 eV. Part of that difference is the core's own, and alike in all of the element's crystals.", "The remaining notes are on the crystal's structure and ground state.", "Another structure of this formula, one from Alexandria in space group I4/mmm too but with its atoms arranged differently, lies 20 meV per atom below the crystal."]}, "run_times": {"this_property": ["HSE06 single point (10 atoms, 180 k-points): 26 s on 16 vCPUs (AMD EPYC).", "HSE06 ΔSCF core-level binding energy from a ground state and a spin-polarised core-hole run (40 atoms, 45 k-points): 47 min on 32 vCPUs (Intel Xeon).", "r²SCAN single point (10 atoms, 180 k-points): 27 s on 4 vCPUs (Intel Xeon).", "r²SCAN ΔSCF core-level binding energy from a ground state and a spin-polarised core-hole run (40 atoms, 45 k-points): 2.1 min on 16 vCPUs (AMD EPYC).", "Together these used 26 vCPU-hours."]}}